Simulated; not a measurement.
{"formula": "SrCrCuAs2", "space_group": "I-4m2", "property": "magnetic ground state among collinear orders", "method": {"name": "r²SCAN", "program": "dft", "known_error": "On metals of V to Ni other than oxides and halides in our tests, it told rightly whether a magnet has a net moment or is an antiferromagnet in 82 of 96, made strong magnets' net moments 14% too large on average, and gave moments to 13 of 22 that have no magnetic order. Its competing phases and elements may have used any of our builds. Put on one zero, their energies agreed within 0.13 meV per atom in nine of ten, but about one magnetic run in fifty ended in another state."}, "notes": ["The moments are spins alone, and a site's is that within a sphere whose radius is about 0.4 of its atom's shortest bond.", "The polarisation is averaged over about 0.1 eV.", "r²SCAN puts the magnetic metals Cr, Fe and Co too low in energy beside many of their compounds, so one that has been made can seem unstable, most of all where that element is among its competing phases.", "r²SCAN can give a metal moments that are too large, or that the real one lacks, and can choose the wrong order."], "caution": "Some of these results are doubtful; see the notes after them.", "values": {"magnetic_order": "ferromagnetic", "kind_of_order_is_decided_in_this_method": true, "net_moment_μB_per_formula_unit": 3.0, "magnetisation_T": 0.34, "site_moments_μB": {"Cr": 3.05, "Cu": -0.06, "As": -0.14}, "spin_polarisation_at_fermi_level_percent": 100, "whole_band_gap_of_the_insulating_spin_eV": 0.83, "list_of_orders": [{"order": "parallel spins", "energy_meV_per_magnetic_atom": 0}, {"order": "spins opposed in none of the Cr–Cr pairs at 4.07 Å and all at 6.84 Å", "energy_meV_per_magnetic_atom": 11.7}, {"order": "spins opposed in 1/4 of the Cr–Cr pairs at 4.07 Å and 1/4 at 6.84 Å", "energy_meV_per_magnetic_atom": 89}, {"order": "spins opposed in half of the Cr–Cr pairs at 4.07 Å and half at 6.84 Å", "energy_meV_per_magnetic_atom": 188}, {"order": "spins opposed in all of the Cr–Cr pairs at 4.07 Å and half at 6.84 Å", "energy_meV_per_magnetic_atom": 462}]}, "structure": {"cell": {"a": 4.066, "c": 12.41}, "sites": [["Sr", "2a", 0, 0, 0], ["Cr", "2c", 0, 0.5, 0.25], ["Cu", "2d", 0, 0.5, 0.75], ["As", "4e", 0, 0, 0.3624]], "relaxed_in": "r²SCAN", "starting_structure": "a guess, made by putting other elements into a known structure and scaling its cell"}, "ground_state": {"method": "r²SCAN", "program": "dft", "energy_above_hull_meV_per_atom": 55}, "notes_on_the_results": {"notes": ["By their coarse meshes of k-points, the list's energies can be several meV off.", "This is the lowest state found from five collinear starts. The list's distances and energies, per Cr, are from rougher runs with fewer k-points, on the structure relaxed from parallel spins. With the two compared states relaxed and with the full k-points, the best other state lies 9.7 meV per Cr higher.", "It is a half-metal, with its gap in the minority spin."]}}